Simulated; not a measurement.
{"formula": "Bi2MnSe4", "space_group": "C2/m", "property": "orbital make-up of the electronic states", "method": {"name": "r²SCAN+rVV10, with Löwdin's projections of the states", "program": "our DFT code", "known_error": "In our tests on 61 crystals, our DFT code and VASP agreed within 0.05 eV on a centre and 1 point on a share nine times in ten, but another choice of orbitals often changes a share by 10 to 60% of itself, and typically moves a centre by 0.1 eV, or by 0.3 for an early metal's d and 0.7 for a metal's p."}, "notes": ["Our DFT code projects the states on free atoms' orbitals, made orthogonal by Löwdin's method, and our own script averages over energy, so counts and shares are approximate.", "A shell's centre is the mean energy of the middle 80% of its filled states, over all its element's atoms, and its marks are the means around their 10% and 90% points. Its count includes its share of the bonds, so a formally empty shell has one too.", "Energies are from the valence-band top, and states are counted down to −12 eV, or −17 for Bi 6s, Bi 6p and Se 4p. A shell may have gaps between its marks, so its centre is a mean and needn't be a level. Weight in a distant band can pull a mark far out, and the centre too.", "The shares of the highest filled and the lowest empty state are means over any states that are degenerate with them. Those within 0.3 eV can differ, since a flatter band nearby can outweigh that state.", "The rest of the states lies in shells that aren't named, such as most elements' outer s, or in no orbital, as between the atoms. Most metals' empty p shells aren't projected on, so their neighbours' counts and shares take in part of that weight.", "These states are calculated without spin–orbit coupling, which would split Bi 6p and Se 4p.", "The remaining notes are on the crystal's structure and ground state.", "Without spin–orbit coupling, the gap in r²SCAN+rVV10 of a compound of Pb, Bi or Po can be far wider than the real one, as it is in PbTe and Bi₂Te₃.", "With spin–orbit coupling a gap in r²SCAN+rVV10 is usually too narrow, so it needn't be nearer the real one than the gap without.", "r²SCAN+rVV10 can choose the wrong magnetic order, or give one to a crystal that really has none."], "caution": "The crystal's structure or ground state is in some doubt; see the notes after the results.", "values": {"filled_shells": {"Bi 6s": {"electrons_per_atom": 2.0, "centre_eV": -10.75, "lower_mark_eV": -14.1, "upper_mark_eV": -4.6}, "Bi 6p": {"electrons_per_atom": 2.3, "centre_eV": null, "lower_mark_eV": null, "upper_mark_eV": -2.0}, "Mn 3d": {"electrons_per_atom": 5.3, "centre_eV": -3.11, "lower_mark_eV": -4.2, "upper_mark_eV": -1.3}, "Se 4p": {"electrons_per_atom": 4.7, "centre_eV": -2.81, "lower_mark_eV": -5.2, "upper_mark_eV": -1.0}}, "shares_within_0.3_eV_of_the_valence_band_top_percent": {"Se 4p": 68, "Mn 3d": 21, "Bi 6p": 4, "Bi 6s": 4, "the rest": 3}, "shares_within_0.3_eV_of_the_conduction_band_bottom_percent": {"Bi 6p": 60, "Se 4p": 18, "Mn 3d": 5, "Bi 6s": 1, "the rest": 16}, "shares_of_the_highest_filled_state_percent": {"Se 4p": 71, "Mn 3d": 18, "Bi 6s": 4, "Bi 6p": 3, "the rest": 3}, "shares_of_the_lowest_empty_state_percent": {"Bi 6p": 62, "Se 4p": 14, "Mn 3d": 3, "Bi 6s": 1, "the rest": 20}}, "structure": {"cell": {"a": 13.222, "b": 4.057, "c": 15.273, "beta": 115.55}, "sites": [["Bi", "4i", 0.2201, 0, 0.3714], ["Bi", "4i", 0.3518, 0, 0.1397], ["Mn", "2a", 0, 0, 0], ["Mn", "2c", 0, 0, 0.5], ["Se", "4i", 0.0143, 0, 0.1747], ["Se", "4i", 0.1663, 0, 0.6797], ["Se", "4i", 0.3425, 0, 0.9561], ["Se", "4i", 0.4015, 0, 0.557]], "relaxed_in": "r²SCAN+rVV10", "starting_structure": "a calculated one from the Materials Project"}, "ground_state": {"method": "r²SCAN+rVV10", "program": "our DFT code", "energy_above_hull_meV_per_atom": 1, "magnetic_order": "antiferromagnetic"}, "notes_on_the_results": {"notes": ["Part of Bi 6p lies far down, among the s bands, which pull its lower mark down to −11.4 eV, and can pull its centre too, which comes out at −4.32 eV, so neither is given as a value.", "The remaining notes are on the crystal's structure and ground state.", "The ground state's band edges weren't searched for again with spin–orbit coupling, so its gap with that may be too wide."]}, "run_times": {"this_property": ["Our DFT code, r²SCAN+rVV10 single point with density of states (28 atoms, 48 k-points, 288-point k-mesh for the density of states, spin-polarised): 6.0 min on 16 vCPUs (AMD EPYC)."]}}